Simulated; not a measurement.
{"formula": "Zr6VRh5", "space_group": "Immm", "property": "plasma frequency and Fermi velocity", "method": {"name": "r²SCAN", "program": "The DFT code and BoltzTraP2 26.3.1", "known_error": "In our tests on 28 metals, its plasma frequencies missed the measured ones by 13% in the median and were mostly too high, most of all in the magnets Fe and FeSn, at 1.7 and 2.6 times the measured."}, "notes": ["BoltzTraP2 interpolated the bands from 2800 irreducible k-points. The sums over the Fermi surface are at 300 K, without spin–orbit coupling. The plasma frequency is Drude's, unscreened. All electrons are taken to have one mean free path λ, which isn't calculated. Correlations that make electrons heavier are left out.", "These are the figures of the magnetic order that is given, and can change much with that order.", "The remaining notes are on the crystal's structure and ground state.", "r²SCAN can give a metal moments that are too large, or that the real one lacks, and can choose the wrong order."], "values": {"plasma_frequency_eV": 3.19, "rms_fermi_velocity_1e5_m_per_s": 2.92, "resistivity_times_mean_free_path_1e-16_ohm_m2": 15.6, "lowest_plasma_frequency_eV": 2.87, "highest_plasma_frequency_eV": 3.55, "resistivity_times_mean_free_path_along_best_axis_1e-16_ohm_m2": 12.6, "resistivity_times_mean_free_path_along_worst_axis_1e-16_ohm_m2": 20.0, "spin_polarisation_of_current_percent": 15}, "structure": {"cell": {"a": 4.639, "b": 6.561, "c": 14.096}, "sites": [["Zr", "4g", 0, 0.2573, 0], ["Zr", "8l", 0, 0.2479, 0.3313], ["V", "2b", 0, 0.5, 0.5], ["Rh", "2c", 0.5, 0.5, 0], ["Rh", "4i", 0, 0, 0.1516], ["Rh", "4j", 0.5, 0, 0.3279]], "relaxed_in": "r²SCAN", "starting_structure": "a calculated one from the Alexandria database"}, "ground_state": {"method": "r²SCAN", "program": "dft", "energy_above_hull_meV_per_atom": 55, "magnetic_order": "ferromagnetic"}, "notes_on_the_results": {"notes": ["The plasma frequency is 3.55 eV along b, 3.12 along a and 2.87 along c, with a root mean square of 3.19.", "The resistivity times λ is 12.6 × 10⁻¹⁶ Ω m² along b, 15.9 along a and 20.0 along c, with a harmonic mean of 15.6.", "The mean plasma frequency is 2.42 eV for the majority spin and 2.08 eV for the minority spin, which add in squares. In these sums the two spins have 0.34 and 0.47 states per eV and atom, with root-mean-square velocities of 3.42 and 2.50 × 10⁵ m/s. With one relaxation time, the current's spin polarisation is 15%, in favour of the majority spin."]}, "run_times": {"this_property": ["r²SCAN single point with band energies, 16 runs (12 atoms, 576 k-points, spin-polarised): from 21 s (bands at 66 k-points) to 2.0 min (bands at 467 k-points) on 16 vCPUs, summing to 17 min.", "BoltzTraP2, band interpolation and Boltzmann transport, 5 runs (12 atoms): from 5 s (17 bands, 66 irreducible k-points) to 78 s (19 bands, 2,800 irreducible k-points) on 4 vCPUs (Intel Xeon), summing to 1.9 min.", "Together these used 4.7 vCPU-hours."]}}